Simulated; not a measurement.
{"formula": "MnNb3Se8", "space_group": "P-6m2", "property": "orbital make-up of the electronic states", "method": {"name": "r²SCAN+rVV10, with Löwdin's projections of the states", "program": "our DFT code", "known_error": "In our tests on 61 crystals, our DFT code and VASP agreed within 0.05 eV on a centre and 1 point on a share nine times in ten, but another choice of orbitals often changes a share by 10 to 60% of itself, and typically moves a centre by 0.1 eV, or by 0.3 for an early metal's d and 0.7 for a metal's p."}, "notes": ["Our DFT code projects the states on free atoms' orbitals, made orthogonal by Löwdin's method, and our own script averages over energy, so counts and shares are approximate.", "A shell's centre is the mean energy of the middle 80% of its filled states, over all its element's atoms, and its marks are the means around their 10% and 90% points. Its count includes its share of the bonds, so a formally empty shell has one too.", "Energies are from the Fermi level, and states are counted down to −12 eV, or −17 for Nb 4d and Se 4p. A shell may have gaps between its marks, so its centre is a mean and needn't be a level. Weight in a distant band can pull a mark far out, and the centre too.", "Densities of states are of both spins, and are converged to about 5%, except beside narrow peaks and in dips. Those at the Fermi level are averaged over about 0.1 eV, so beside a steep edge they take in its tail.", "The rest of the states lies in shells that aren't named, such as most elements' outer s, or in no orbital, as between the atoms. Most metals' empty p shells aren't projected on, so their neighbours' counts and shares take in part of that weight.", "These states are calculated without spin–orbit coupling, which would split Se 4p.", "The remaining notes are on the crystal's structure and ground state.", "Without a U, r²SCAN+rVV10 can turn an insulating sulfide or selenide with moments into a metal, as r²SCAN did GaV₄S₈ in our tests, though most such metals had no gap in HSE06 either.", "r²SCAN+rVV10 can give a metal moments that are too large, or that the real one lacks, and can choose the wrong order."], "caution": "The crystal's structure or ground state is in some doubt; see the notes after the results.", "values": {"filled_shells": {"Mn 3d": {"electrons_per_atom": 5.5, "centre_eV": -2.91, "lower_mark_eV": -4.6, "upper_mark_eV": -1.1}, "Nb 4d": {"electrons_per_atom": 4.1, "centre_eV": null, "lower_mark_eV": null, "upper_mark_eV": -0.7}, "Se 4p": {"electrons_per_atom": 4.3, "centre_eV": -3.1, "lower_mark_eV": -5.1, "upper_mark_eV": -1.2}}, "states_at_the_fermi_level_per_eV_per_atom": 0.35, "mean_states_per_eV_per_atom_in_ranges_from_the_fermi_level": {"−1.5 to 0 eV": 0.52, "−0.3 to 0 eV": 0.22, "0 to 0.3 eV": 0.48, "0 to 1.5 eV": 0.29}, "shares_at_the_fermi_level_percent": {"Nb 4d": 70, "Se 4p": 22, "Mn 3d": 1, "the rest": 6}, "states_at_the_fermi_level_per_eV_per_atom_of_its_element": {"Mn 3d": 0.047, "Nb 4d": 0.97, "Se 4p": 0.12}}, "structure": {"cell": {"a": 3.477, "c": 25.189}, "sites": [["Mn", "1a", 0, 0, 0], ["Nb", "1d", "1/3", "2/3", 0.5], ["Nb", "2g", 0, 0, 0.2435], ["Se", "2g", 0, 0, 0.4338], ["Se", "2h", "1/3", "2/3", 0.058], ["Se", "2i", "2/3", "1/3", 0.1776], ["Se", "2i", "2/3", "1/3", 0.3098]], "relaxed_in": "r²SCAN+rVV10", "starting_structure": "a calculated one, made by putting other elements into a structure from the Materials Project or the Crystallography Open Database and relaxing it with the learned potential PET-OMat"}, "ground_state": {"method": "r²SCAN+rVV10", "program": "our DFT code", "energy_above_hull_meV_per_atom": 32, "magnetic_order": "ferrimagnetic"}, "notes_on_the_results": {"notes": ["Part of Nb 4d lies far down, among the s bands, which pull its lower mark down to −8.1 eV, and can pull its centre too, which comes out at −2.93 eV, so neither is given as a value.", "Within 1.5 eV of the Fermi level the density of states, per eV and atom and averaged over about 0.1 eV, is highest (1.01) at the lower end of that range. Within 1.5 eV of the Fermi level it is lowest (0.18) at +0.60 eV.", "The remaining notes are on the crystal's structure and ground state.", "In its magnetic order, a distortion shifts atoms by up to 0.04 Å, which is averaged out in the structure that is given."]}, "run_times": {"this_property": ["Our DFT code, r²SCAN+rVV10 single point with density of states (48 atoms, 90 k-points, 330-point k-mesh for the density of states, spin-polarised): 43 min on 16 vCPUs (AMD EPYC)."]}}